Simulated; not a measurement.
{"series": "RuF4* → RuF3* + F*, on the clean faces of conductors", "what_changes": "the face", "about": "These values are gathered from the members' own records, and the series may have further members that aren't given here. A pair of members is compared in the methods that have both. The methods disagree on it if two put it in opposite orders, each by more than any stated margin, and it's otherwise too close to tell if one is within that margin. Signs are counted likewise. A percentage is null where the mean size is within the margin. Agreement between methods doesn't show that they're right.", "quantities": [{"quantity": "the reaction's energy, in eV", "methods_and_checks": ["Plane-wave PAW DFT. rev-vdW-DF2 made the structures and vibrations, from starts that learned potentials proposed, and r²SCAN+rVV10, optB88-vdW and RPBE are single points on those structures. optB88-vdW is close kin to rev-vdW-DF2, so their agreement shows little, and RPBE has no dispersion, so it binds large fragments too weakly. A star marks what is adsorbed. Each fragment is alone in its cell on a clean face, where a film that grows is crowded and rough. Energies are electronic, with no zero-point energy unless they say so. Against 9 binding energies of H, O and small molecules on Ru, Rh and Ir, derived from measurements, the mean absolute error was 0.33 eV (29% of the mean size) in rev-vdW-DF2, 0.49 (43%) in r²SCAN+rVV10, 0.33 (29%) in optB88-vdW and 0.29 (25%) in RPBE. In rev-vdW-DF2, all of them were too strong. RPBE's error is mostly that of NH₃ and two alkanes, which it binds too weakly or not at all. In rev-vdW-DF2, 7 differences between them of over 0.2 eV (0.61 on average) were 25% off, and 100% had the right sign. So rev-vdW-DF2 missed our pass mark (0.2 eV and 25%, with differences under 50% off and 85% right in sign). Trends between faces are barely tested. No measured case had a halogen, a precursor or a large ligand, or was on Mo or a compound. In all 26 whole reactions that were checked against tabulated enthalpies (of metal halides, carbonyls and RuO₄), all four methods put the way from the gaseous precursor to the film too far uphill, by a mean 1.6 to 1.9 eV a molecule (47% to 57% of the mean size). Their spread doesn't show this error, and how it's shared among the steps is unknown."], "members": [{"member": "CsCl-type RuSi(110)", "rev-vdW-DF2": -0.65, "r²SCAN+rVV10": -0.85, "optB88-vdW": -0.42, "RPBE": -0.82}, {"member": "Ru(0001)", "rev-vdW-DF2": -0.51, "r²SCAN+rVV10": -0.37, "optB88-vdW": -0.41, "RPBE": -0.64}, {"member": "RuAl(100)", "rev-vdW-DF2": 0.14, "r²SCAN+rVV10": 0.58, "optB88-vdW": 0.16, "RPBE": -0.15}, {"member": "RuAl(110)", "note": "RuF4* has a moment, but r²SCAN+rVV10 would make the whole slab a magnet. So that method ran without spin, and its energy includes rev-vdW-DF2's change with spin, of -0.00 eV.", "rev-vdW-DF2": -0.66, "r²SCAN+rVV10": -0.59, "optB88-vdW": -0.52, "RPBE": -0.73}], "agreement": {"margin": 0.05, "all methods but RPBE": {"on_each_member's_sign": {"agree": 4, "disagree": 0}, "on_each_pair's_order": {"agree": 4, "disagree": 1, "too_close_to_tell": 1}}, "all methods": {"on_each_member's_sign": {"agree": 3, "disagree": 1}, "on_each_pair's_order": {"agree": 4, "disagree": 1, "too_close_to_tell": 1}}, "r²SCAN+rVV10 against rev-vdW-DF2": {"on_each_member's_sign": {"agree": 4, "disagree": 0}, "on_each_pair's_order": {"agree": 5, "disagree": 0, "too_close_to_tell": 1}, "mean_difference": 0.113, "mean_absolute_difference_as_percent_of_the_mean_size": 43.4, "mean_absolute_difference_in_changes_between_members_as_percent_of_their_mean_size": 78.3}, "optB88-vdW against rev-vdW-DF2": {"on_each_member's_sign": {"agree": 4, "disagree": 0}, "on_each_pair's_order": {"agree": 4, "disagree": 0, "too_close_to_tell": 2}, "mean_difference": 0.123, "mean_absolute_difference_as_percent_of_the_mean_size": 25.0, "mean_absolute_difference_in_changes_between_members_as_percent_of_their_mean_size": 26.4}, "RPBE against rev-vdW-DF2": {"on_each_member's_sign": {"agree": 3, "disagree": 1}, "on_each_pair's_order": {"agree": 5, "disagree": 0, "too_close_to_tell": 1}, "mean_difference": -0.165, "mean_absolute_difference_as_percent_of_the_mean_size": 33.7, "mean_absolute_difference_in_changes_between_members_as_percent_of_their_mean_size": 27.6}}}, {"quantity": "the barrier, as the rise from the reactants to the highest of them, the top and the products, in eV", "methods_and_checks": ["Plane-wave PAW DFT. rev-vdW-DF2 made the structures and vibrations, from starts that learned potentials proposed, and r²SCAN+rVV10, optB88-vdW and RPBE are single points on those structures. optB88-vdW is close kin to rev-vdW-DF2, so their agreement shows little, and RPBE has no dispersion, so it binds large fragments too weakly. A star marks what is adsorbed. Each fragment is alone in its cell on a clean face, where a film that grows is crowded and rough. Energies are electronic, with no zero-point energy unless they say so. Against 15 barriers of small molecules on Ru, Rh, Ir and NiAl, derived from measurements (three are those of functionals that match molecular beams, one of them RPBE), the mean absolute error was 0.41 eV (46% of the mean size) in rev-vdW-DF2, 0.50 (55%) in r²SCAN+rVV10, 0.35 (39%) in optB88-vdW and 0.16 (18%) in RPBE. On average rev-vdW-DF2 put the 7 from the gas 0.56 eV (77%) too low, the 5 splittings on the surface 0.29 eV (31%) too low and the 3 recombinations 0.28 eV (22%) too high. In rev-vdW-DF2, 29 differences between them of over 0.2 eV (0.87 on average) were 58% off, and 86% had the right sign. So rev-vdW-DF2 missed our pass mark (0.2 eV and 25%, with differences under 50% off and 85% right in sign). RPBE met it. Trends between faces are barely tested. No measured case had a halogen, a precursor or a large ligand, or was on Mo or a silicide. In all 26 whole reactions that were checked against tabulated enthalpies (of metal halides, carbonyls and RuO₄), all four methods put the way from the gaseous precursor to the film too far uphill, by a mean 1.6 to 1.9 eV a molecule (47% to 57% of the mean size). Their spread doesn't show this error, and how it's shared among the steps is unknown."], "members": [{"member": "CsCl-type RuSi(110)", "rev-vdW-DF2": 0.68, "r²SCAN+rVV10": 0.4, "optB88-vdW": 0.92, "RPBE": 0.66}, {"member": "Ru(0001)", "rev-vdW-DF2": 0.17, "r²SCAN+rVV10": 0.31, "optB88-vdW": 0.25, "RPBE": 0.02}, {"member": "RuAl(100)", "note": "Further bonds part past its top.", "rev-vdW-DF2": 0.64, "r²SCAN+rVV10": 0.75, "optB88-vdW": 0.61, "RPBE": 0.47}, {"member": "RuAl(110)", "note": "RuF4* has a moment, but r²SCAN+rVV10 would make the whole slab a magnet. So that method ran without spin, and its energy includes rev-vdW-DF2's change with spin, of -0.00 eV.", "rev-vdW-DF2": 0.47, "r²SCAN+rVV10": 0.41, "optB88-vdW": 0.52, "RPBE": 0.46}], "agreement": {"margin": 0.05, "all methods but RPBE": {"on_each_member's_sign": {"agree": 4, "disagree": 0}, "on_each_pair's_order": {"agree": 4, "disagree": 1, "too_close_to_tell": 1}}, "all methods": {"on_each_member's_sign": {"agree": 3, "disagree": 0, "too_close_to_tell": 1}, "on_each_pair's_order": {"agree": 3, "disagree": 1, "too_close_to_tell": 2}}, "r²SCAN+rVV10 against rev-vdW-DF2": {"on_each_member's_sign": {"agree": 4, "disagree": 0}, "on_each_pair's_order": {"agree": 4, "disagree": 0, "too_close_to_tell": 2}, "mean_difference": -0.0225, "mean_absolute_difference_as_percent_of_the_mean_size": 30.1, "mean_absolute_difference_in_changes_between_members_as_percent_of_their_mean_size": 84.1}, "optB88-vdW against rev-vdW-DF2": {"on_each_member's_sign": {"agree": 4, "disagree": 0}, "on_each_pair's_order": {"agree": 5, "disagree": 0, "too_close_to_tell": 1}, "mean_difference": 0.085, "mean_absolute_difference_as_percent_of_the_mean_size": 20.4, "mean_absolute_difference_in_changes_between_members_as_percent_of_their_mean_size": 49.4}, "RPBE against rev-vdW-DF2": {"on_each_member's_sign": {"agree": 3, "disagree": 0, "too_close_to_tell": 1}, "on_each_pair's_order": {"agree": 4, "disagree": 0, "too_close_to_tell": 2}, "mean_difference": -0.0875, "mean_absolute_difference_as_percent_of_the_mean_size": 17.9, "mean_absolute_difference_in_changes_between_members_as_percent_of_their_mean_size": 35.9}}}]}